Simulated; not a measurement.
{"material": "amorphous SiO₂/largely crystalline HfO₂ with an oxide layer of U", "family": "dipole layers between amorphous silica and largely crystalline hafnia", "design": {"dopant": "U", "codopant": null, "share": 50}, "added_cations_1e14_per_cm2": {"U": 7.26}, "method": "Learned potentials made this structure. NEP89 quenched the two films, and PET-MAD relaxed them, and then, with every mass set to 25 u, melted the middle of the stack at 5000 K, held it at 3200 K for 4.5 ps, cooled it to 1400 K in 9 ps and then to 100 K, and relaxed it. r²SCAN at 500 eV (PAW, Γ point, dipole correction) then relaxed it for up to 12 steps, towards 0.12 eV/Å. Atoms tagged 0 stayed where the potentials put them, and those tagged 2 moved as one body. The undoped stacks' and crystalline oxides' values were calculated beforehand in the DFT code, with the same PAW files. A threshold shift is the vacuum step of a blank, which is the same stack with a layer of HfO₂, less this stack's.", "check_against_measurements": "This method missed its check: for six elements, differences between mean shifts were 0.32 V off, where 0.25 was allowed and predicting no change gives 0.44. That supports a large change's direction, and not its size. The other quantities are unchecked. No measured shift was compared for U.", "limits": "There is no silicon channel, gate metal or fixed charge, and the layer was put at the interface by hand. The potentials have no explicit long-range electrostatics. PET-MAD's energies favour large dipoles more than r²SCAN's do, so it probably exaggerates differences between layers. The slab's free faces can set its gap. The melt's height is fixed by an assumed volume for each oxide, which the added thickness mostly repeats.", "note": "This is one small glass. Its step scatters from glass to glass by 0.6 to 1.2 V, depending on the layer, so only the mean of many is a prediction. A state's shares are as the DFT code divides it among the atoms, and another division would give other shares.", "zero_of_the_shifts": "The blank only adds HfO₂ to HfO₂, which should shift nothing, yet its vacuum step lies 0.26 ± 0.05 V from that of the stack with no layer, for an unknown cause. So the zero of these shifts is unsure by about that much, and those from the blank were mostly more negative than the measured ones.", "threshold_shift_of_all_cells_V": {"mean": -0.264, "standard_error": 0.067, "cells": 119, "mean_from_the_stack_with_no_layer": -0.005}, "r2SCAN": {"vacuum_step_hafnia_less_silica_eV": -0.869, "slab_gap_eV": 1.308, "highest_filled_state_shares": {"O": 0.95, "Si": 0.0, "Hf": 0.05, "U": 0.0}, "lowest_empty_state_shares": {"O": 0.1, "Si": 0.0, "Hf": 0.0, "U": 0.9}, "threshold_shift_V": -0.548, "largest_force_left_eV_per_angstrom": 0.107, "dopants": {"U": {"effective_coordination_number": 4.26, "oxygen_bond_angstrom": 2.001, "share_of_its_oxygens_on_Si": 0.19, "share_of_its_oxygens_on_Hf": 0.44}}, "Si_O_Si_bridges": 44, "oxygens_on_one_Si": 9, "O_O_bonds": 0}, "structure_from_the_learned_potentials": {"cell_angstrom": [10.5, 10.5, 31.0], "elements": "O O O O O O Si O O O O O Si Si O O Si O O Si O O Si Si O O O Si O Si Si O O O O O Si O O O Si O O Si Si Si O Si Si Si Si Si O O Si Si O O O O O Si O O Si O O O O O O O Hf O Hf Hf O Hf Hf Hf O Hf O O O O O O O Hf Hf O Hf Hf O O O O Hf O O O Hf O O O O Hf O O O O O Hf O O O Hf Hf Hf O Hf O O O Hf Hf O O O O O O O O O O Hf Hf O O O Hf O O O O O O U O O O O U O O U O O O U O O O O O O U U O U O U O O", "tags": "11011101000011110100001111110101011001101010001011111001111110011000000121112121222212212121211121221121211211122111211112222122112212222121112211111111111111111111111111111111", "positions_angstrom": [[0.991, 1.569, 11.928], [0.18, 9.944, 20.14], [5.738, 10.232, 6.507], [0.21, 0.373, 15.287], [5.779, 6.479, 13.792], [5.095, 1.679, 10.266], [6.43, 6.566, 7.736], [0.893, 4.199, 11.809], [1.25, 0.537, 7.62], [0.655, 1.933, 5.5], [3.642, 8.702, 6.946], [6.142, 5.999, 9.257], [1.502, 5.659, 11.992], [3.632, 6.877, 10.75], [10.054, 1.362, 9.312], [3.013, 1.093, 16.148], [0.728, 7.141, 8.137], [2.354, 1.992, 9.51], [9.621, 7.134, 5.59], [8.644, 1.46, 8.475], [10.139, 5.967, 7.894], [3.02, 0.403, 5.828], [7.25, 5.871, 13.39], [0.991, 9.49, 14.732], [7.812, 9.017, 12.986], [7.266, 0.105, 10.964], [6.518, 8.15, 10.793], [0.148, 8.119, 11.008], [0.461, 9.756, 5.395], [8.668, 8.394, 14.219], [0.999, 1.764, 8.657], [2.462, 5.774, 10.7], [2.16, 6.698, 7.484], [0.868, 7.568, 9.667], [6.738, 2.406, 12.08], [4.944, 6.432, 7.021], [1.363, 0.512, 6.004], [7.605, 2.247, 9.486], [9.084, 8.492, 10.767], [7.773, 0.113, 8.249], [3.668, 1.045, 9.828], [8.379, 9.39, 6.078], [8.54, 3.62, 16.291], [7.14, 9.61, 7.135], [4.124, 10.233, 6.885], [3.674, 7.267, 7.656], [7.458, 4.312, 13.757], [10.28, 2.947, 6.485], [6.347, 6.538, 10.765], [7.696, 9.108, 11.374], [1.771, 0.141, 12.043], [6.672, 1.599, 10.674], [5.742, 8.201, 16.004], [0.056, 8.493, 7.541], [9.87, 8.713, 6.088], [7.908, 2.881, 13.09], [2.174, 8.16, 14.506], [2.416, 5.638, 13.378], [7.471, 5.945, 11.764], [0.839, 9.5, 11.4], [8.895, 9.532, 18.506], [9.252, 5.818, 6.538], [8.962, 2.128, 7.023], [4.917, 6.086, 11.352], [0.284, 2.89, 12.493], [9.746, 4.379, 5.894], [3.961, 7.389, 9.251], [6.796, 8.162, 7.799], [7.65, 5.815, 6.943], [4.055, 0.388, 8.378], [0.745, 3.134, 7.8], [3.132, 0.207, 11.123], [5.149, 6.697, 24.075], [8.683, 6.908, 21.974], [5.235, 0.731, 20.038], [8.88, 5.928, 20.118], [5.148, 2.813, 25.548], [7.042, 8.199, 21.442], [3.399, 4.109, 25.178], [2.022, 0.393, 20.522], [1.649, 2.814, 25.551], [6.9, 9.36, 25.176], [10.399, 0.33, 23.79], [6.899, 2.859, 23.594], [5.928, 1.106, 15.586], [5.151, 8.065, 25.546], [5.149, 0.005, 25.6], [3.33, 2.042, 20.019], [3.397, 2.858, 23.593], [0.07, 8.387, 21.599], [3.399, 9.359, 25.176], [8.564, 1.642, 21.946], [6.897, 4.109, 25.178], [10.379, 2.958, 21.419], [1.824, 9.38, 21.861], [1.929, 10.353, 13.614], [3.399, 0.331, 23.786], [3.368, 6.188, 20.164], [8.647, 6.695, 24.076], [10.402, 8.11, 23.59], [1.654, 6.186, 17.54], [7.34, 6.247, 16.823], [10.399, 9.357, 25.177], [10.313, 7.326, 19.884], [3.4, 5.582, 23.789], [9.219, 2.977, 12.136], [5.458, 1.533, 21.852], [1.648, 6.695, 24.074], [1.592, 6.921, 22.011], [3.61, 9.034, 16.941], [0.95, 3.142, 16.702], [8.649, 8.064, 25.547], [8.648, 0.006, 25.605], [6.858, 3.044, 21.492], [7.048, 1.945, 19.655], [0.248, 5.597, 15.298], [10.4, 2.857, 23.596], [9.892, 2.051, 15.582], [8.708, 0.39, 20.223], [3.326, 4.174, 20.514], [1.388, 4.145, 20.975], [5.15, 1.446, 24.076], [3.4, 8.108, 23.591], [1.649, 5.255, 25.601], [5.148, 5.255, 25.603], [9.179, 5.479, 16.714], [1.649, 1.445, 24.078], [8.65, 2.814, 25.551], [8.172, 8.978, 15.631], [0.513, 3.059, 14.115], [8.645, 5.255, 25.604], [6.898, 5.581, 23.788], [3.325, 3.592, 15.663], [6.902, 8.11, 23.59], [1.648, 8.064, 25.545], [6.901, 0.333, 23.788], [1.65, 0.005, 25.604], [3.256, 7.922, 21.37], [10.398, 4.109, 25.18], [6.427, 9.882, 17.742], [5.187, 7.411, 21.885], [6.692, 9.895, 20.407], [8.651, 1.447, 24.079], [10.397, 5.582, 23.79], [3.866, 9.85, 20.509], [8.357, 1.907, 14.29], [7.385, 7.153, 19.686], [8.599, 4.211, 21.204], [8.771, 9.421, 21.651], [3.364, 6.706, 17.991], [1.771, 0.633, 18.439], [5.29, 4.138, 21.058], [10.026, 1.893, 19.823], [3.208, 4.129, 18.464], [1.873, 4.652, 15.353], [3.547, 6.221, 15.79], [2.162, 8.315, 19.152], [3.91, 7.449, 13.993], [10.237, 8.682, 14.031], [8.447, 1.26, 17.13], [3.336, 7.934, 11.934], [0.32, 8.766, 18.236], [0.396, 6.853, 12.022], [4.545, 9.331, 14.124], [1.367, 1.578, 21.951], [8.389, 6.75, 14.178], [9.395, 4.892, 18.53], [9.537, 7.404, 17.313], [7.234, 8.154, 17.358], [4.784, 10.21, 16.134], [5.855, 3.75, 17.384], [2.802, 2.206, 17.71], [1.053, 8.991, 16.427], [7.01, 2.411, 17.271], [5.073, 7.193, 18.362], [4.808, 1.296, 18.022]]}, "structure_after_r2SCAN": {"cell_angstrom": [10.5, 10.5, 31.0], "elements": "O O O O O O Si O O O O O Si Si O O Si O O Si O O Si Si O O O Si O Si Si O O O O O Si O O O Si O O Si Si Si O Si Si Si Si Si O O Si Si O O O O O Si O O Si O O O O O O O Hf O Hf Hf O Hf Hf Hf O Hf O O O O O O O Hf Hf O Hf Hf O O O O Hf O O O Hf O O O O Hf O O O O O Hf O O O Hf Hf Hf O Hf O O O Hf Hf O O O O O O O O O O Hf Hf O O O Hf O O O O O O U O O O O U O O U O O O U O O O O O O U U O U O U O O", "tags": "11011101000011110100001111110101011001101010001011111001111110011000000121112121222212212121211121221121211211122111211112222122112212222121112211111111111111111111111111111111", "positions_angstrom": [[1.007, 1.478, 11.941], [0.116, 9.774, 20.092], [5.738, 10.232, 6.507], [0.232, 0.233, 15.319], [5.752, 6.276, 13.814], [5.08, 1.618, 10.308], [6.43, 6.566, 7.736], [0.877, 4.102, 11.783], [1.25, 0.537, 7.62], [0.655, 1.933, 5.5], [3.642, 8.702, 6.946], [6.142, 5.999, 9.257], [1.468, 5.57, 11.949], [3.582, 6.823, 10.717], [10.053, 1.367, 9.311], [3.018, 0.988, 16.119], [0.728, 7.141, 8.137], [2.352, 1.972, 9.523], [9.621, 7.134, 5.59], [8.644, 1.46, 8.475], [10.139, 5.967, 7.894], [3.02, 0.403, 5.828], [7.232, 5.737, 13.384], [0.97, 9.344, 14.726], [7.79, 8.981, 13.019], [7.258, 0.039, 10.957], [6.465, 8.086, 10.881], [0.102, 8.043, 11.007], [0.461, 9.756, 5.395], [8.636, 8.294, 14.221], [0.999, 1.764, 8.657], [2.425, 5.706, 10.655], [2.16, 6.698, 7.484], [0.856, 7.544, 9.67], [6.735, 2.314, 12.109], [4.944, 6.432, 7.021], [1.363, 0.512, 6.004], [7.594, 2.217, 9.509], [9.03, 8.393, 10.787], [7.773, 0.113, 8.249], [3.654, 1.006, 9.834], [8.379, 9.39, 6.078], [8.515, 3.417, 16.301], [7.14, 9.61, 7.135], [4.124, 10.233, 6.885], [3.674, 7.267, 7.656], [7.514, 4.196, 13.781], [10.28, 2.947, 6.485], [6.307, 6.478, 10.783], [7.664, 9.047, 11.404], [1.753, 0.032, 12.033], [6.664, 1.538, 10.682], [5.724, 8.043, 15.946], [0.056, 8.493, 7.541], [9.87, 8.713, 6.088], [7.927, 2.762, 13.097], [2.186, 8.023, 14.501], [2.372, 5.537, 13.348], [7.412, 5.814, 11.757], [0.769, 9.437, 11.396], [8.781, 9.34, 18.518], [9.252, 5.818, 6.538], [8.962, 2.128, 7.023], [4.86, 6.041, 11.348], [0.288, 2.794, 12.482], [9.746, 4.379, 5.894], [3.961, 7.389, 9.251], [6.796, 8.162, 7.799], [7.65, 5.815, 6.943], [4.055, 0.388, 8.378], [0.745, 3.134, 7.8], [3.097, 0.115, 11.09], [5.1, 6.575, 24.075], [8.649, 6.769, 21.962], [5.178, 0.565, 20.043], [8.823, 5.779, 20.12], [5.099, 2.691, 25.549], [6.994, 8.049, 21.448], [3.349, 3.987, 25.179], [1.914, 0.282, 20.497], [1.6, 2.692, 25.551], [6.851, 9.238, 25.176], [10.35, 0.209, 23.79], [6.849, 2.738, 23.594], [5.94, 0.963, 15.588], [5.102, 7.944, 25.546], [5.099, -0.116, 25.601], [3.249, 1.933, 19.957], [3.347, 2.737, 23.594], [0.013, 8.23, 21.596], [3.35, 9.238, 25.176], [8.508, 1.504, 21.938], [6.847, 3.988, 25.179], [10.342, 2.832, 21.435], [1.752, 9.266, 21.827], [1.896, 10.199, 13.599], [3.35, 0.21, 23.787], [3.312, 6.095, 20.124], [8.597, 6.574, 24.077], [10.353, 7.988, 23.59], [1.579, 5.967, 17.504], [7.26, 6.074, 16.794], [10.35, 9.235, 25.178], [10.27, 7.156, 19.86], [3.351, 5.46, 23.79], [9.224, 2.868, 12.132], [5.406, 1.394, 21.826], [1.599, 6.574, 24.074], [1.556, 6.808, 21.992], [3.576, 8.909, 16.864], [0.96, 3.012, 16.717], [8.6, 7.943, 25.548], [8.599, -0.116, 25.606], [6.807, 2.909, 21.502], [7.024, 1.771, 19.627], [0.168, 5.43, 15.277], [10.35, 2.735, 23.597], [9.912, 1.913, 15.576], [8.647, 0.258, 20.251], [3.279, 4.076, 20.493], [1.339, 4.018, 20.944], [5.101, 1.324, 24.076], [3.351, 7.987, 23.592], [1.599, 5.133, 25.602], [5.099, 5.134, 25.603], [9.087, 5.303, 16.697], [1.599, 1.324, 24.078], [8.601, 2.693, 25.551], [8.166, 8.832, 15.665], [0.518, 2.938, 14.112], [8.596, 5.134, 25.605], [6.848, 5.46, 23.789], [3.273, 3.486, 15.583], [6.853, 7.988, 23.591], [1.599, 7.942, 25.545], [6.852, 0.212, 23.788], [1.6, -0.117, 25.604], [3.222, 7.825, 21.42], [10.348, 3.988, 25.18], [6.29, 9.713, 17.734], [5.138, 7.287, 21.88], [6.611, 9.735, 20.418], [8.601, 1.325, 24.08], [10.347, 5.46, 23.791], [3.766, 9.719, 20.467], [8.393, 1.768, 14.278], [7.332, 6.99, 19.689], [8.549, 4.062, 21.198], [8.72, 9.28, 21.639], [3.275, 6.576, 17.965], [1.699, 0.557, 18.386], [5.234, 3.995, 21.049], [10.036, 1.712, 19.859], [3.228, 4.038, 18.432], [1.83, 4.561, 15.345], [3.479, 6.088, 15.765], [2.065, 8.192, 18.992], [3.908, 7.315, 13.939], [10.211, 8.559, 14.017], [8.488, 1.058, 17.132], [3.245, 7.844, 11.928], [0.198, 8.614, 18.208], [0.352, 6.754, 11.992], [4.544, 9.173, 14.054], [1.33, 1.453, 21.947], [8.35, 6.658, 14.146], [9.253, 4.727, 18.509], [9.478, 7.217, 17.29], [7.143, 7.984, 17.346], [4.749, 10.084, 16.086], [5.897, 3.537, 17.363], [2.789, 2.088, 17.699], [0.998, 8.787, 16.394], [7.03, 2.179, 17.274], [4.981, 7.112, 18.33], [4.76, 1.145, 18.009]]}, "run_times": ["melt and quench of 2 cells with the learned potential PET-MAD, 64 runs (176 atoms): 2,322 to 5,152 s each on 4 vCPUs (AMD EPYC, Intel Xeon).", "r²SCAN relaxation, 127 runs (176 atoms): 468 to 9,899 s each on 16 vCPUs (AMD EPYC, Intel Xeon).", "HSE06 single point, 4 runs (176 atoms): 691 to 1,403 s each on 16 vCPUs (AMD EPYC, Intel Xeon)."]}